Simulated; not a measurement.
{"formula": "Rh3Pt", "space_group": "Pm-3m", "property": "plasma frequency and Fermi velocity", "method": {"name": "r²SCAN", "program": "The DFT code and BoltzTraP2 26.3.1", "known_error": "In our tests on 28 metals, its plasma frequencies missed the measured ones by 13% in the median and were mostly too high, most of all in the magnets Fe and FeSn, at 1.7 and 2.6 times the measured."}, "notes": ["BoltzTraP2 interpolated the bands from 5850 irreducible k-points. The sums over the Fermi surface are at 300 K, without spin–orbit coupling. The plasma frequency is Drude's, unscreened. All electrons are taken to have one mean free path λ, which isn't calculated. Correlations that make electrons heavier are left out."], "structure": {"cell": {"a": 3.835}, "sites": [["Rh", "3c", 0, 0.5, 0.5], ["Pt", "1a", 0, 0, 0]], "relaxed_in": "r²SCAN", "starting_structure": "a calculated one from the Materials Project"}, "values": {"plasma_frequency_eV": 9.29, "rms_fermi_velocity_1e5_m_per_s": 5.72, "resistivity_times_mean_free_path_1e-16_ohm_m2": 3.42}, "ground_state": {"method": "r²SCAN", "program": "dft", "energy_above_hull_meV_per_atom": 3, "magnetic_order": "none"}, "notes_on_the_results": {"notes": ["On their own k-mesh, these sums have 1.42 states per eV and atom at the Fermi level."]}, "run_times": {"this_property": ["r²SCAN single point with band energies, 9 runs (4 atoms, 864 k-points): from 6 s (bands at 60 k-points) to 15 s (bands at 819 k-points) on 4 vCPUs (AMD EPYC), summing to 88 s.", "r²SCAN single point with band energies, 6 runs (4 atoms, 864 k-points): from 7 s (bands at 1,055 k-points) to 9 s (bands at 1,462 k-points) on 16 vCPUs (AMD EPYC), summing to 48 s.", "BoltzTraP2, band interpolation and Boltzmann transport, 5 runs (4 atoms, 10 bands): from 14 s (60 irreducible k-points) to 80 s (2,109 irreducible k-points) on 4 vCPUs (Intel Xeon), summing to 2.5 min.", "BoltzTraP2, band interpolation and Boltzmann transport (4 atoms, 10 bands, 5,850 irreducible k-points): 6.5 min on 32 vCPUs (AMD EPYC).", "Together these used 4.0 vCPU-hours."]}}